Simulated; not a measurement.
{"series": "Permittivity and gap: anatase TiO₂ with 1 B for Ti in 16 formula units, made neutral, in the lowest arrangement found, stress-free", "what_changes": "what makes it neutral", "about": "These values are gathered from the members' own records, and the series may have further members that aren't given here. A pair of members is compared in the methods that have both. The methods disagree on it if two put it in opposite orders, each by more than any stated margin, and it's otherwise too close to tell if one is within that margin. Signs are counted likewise. A percentage is null where the mean size is within the margin. Agreement between methods doesn't show that they're right.", "quantities": [{"quantity": "1000 over the mean static permittivity", "methods_and_checks": ["DFT in VASP at 0 K, in small ordered cells, from structures that the learned potential PET-MAD proposed. Each functional has its own relaxations. A ferroelectric cell's permittivity is that of one frozen domain. So a dopant or strain that makes it more polar can lower it here, and yet raise it at room temperature, by bringing the Curie point nearer. No such permittivity has a check against measurements. Of the checks against measurements that bear on such cells, r²SCAN+rVV10 passed 1 and missed 3, as the members' records say. It missed the check of changes with doping and alloying. A doped cell is one arrangement in one shape of cell, either of which can decide the sign of a change."], "members": [{"member": "1 F for O", "note": "By formal charges, its ions' shifts give a polarisation in µC/cm² of 11.2 in r²SCAN+rVV10, 11 in PBEsol and 11.4 in the LDA. Its own record lists a doubt.", "r²SCAN+rVV10": 23.5, "PBEsol": 21.5, "LDA": 25.4}, {"member": "1 Ta for Ti", "note": "By formal charges, its ions' shifts give a polarisation in µC/cm² of 11 in r²SCAN+rVV10, 11 in PBEsol and 11.3 in the LDA. Its own record lists a doubt.", "r²SCAN+rVV10": 23.5, "PBEsol": 21.5, "LDA": 25.2}, {"member": "1 interstitial H", "note": "By formal charges, its ions' shifts give a polarisation in µC/cm² of 12.6 in r²SCAN+rVV10, 12.9 in PBEsol and 13.4 in the LDA.", "r²SCAN+rVV10": 23.2, "PBEsol": 21.4, "LDA": 25.0}], "agreement": {"margin": 0.4, "all methods": {"on_each_member's_sign": {"agree": 3, "disagree": 0}, "on_each_pair's_order": {"agree": 0, "disagree": 0, "too_close_to_tell": 3}}, "PBEsol against r²SCAN+rVV10": {"on_each_member's_sign": {"agree": 3, "disagree": 0}, "on_each_pair's_order": {"agree": 0, "disagree": 0, "too_close_to_tell": 3}, "mean_difference": -1.93, "mean_absolute_difference_as_percent_of_the_mean_size": 8.3, "mean_absolute_difference_in_changes_between_members_as_percent_of_their_mean_size": null}, "LDA against r²SCAN+rVV10": {"on_each_member's_sign": {"agree": 3, "disagree": 0}, "on_each_pair's_order": {"agree": 0, "disagree": 0, "too_close_to_tell": 3}, "mean_difference": 1.8, "mean_absolute_difference_as_percent_of_the_mean_size": 7.7, "mean_absolute_difference_in_changes_between_members_as_percent_of_their_mean_size": null}}}, {"quantity": "the permittivity between fields of ±1 MV/cm along the most polarisable axis", "methods_and_checks": ["DFT in VASP at 0 K, in small ordered cells, from structures that the learned potential PET-MAD proposed. Each functional has its own relaxations. Of the checks against measurements that bear on such cells, r²SCAN+rVV10 passed none and missed 1, as the members' records say. A doped cell is one arrangement in one shape of cell, either of which can decide the sign of a change."], "members": [{"member": "1 F for O", "note": "Its own record lists a doubt.", "r²SCAN+rVV10": 53.6, "PBEsol": 58.7, "LDA": 48.4}, {"member": "1 Ta for Ti", "note": "Its own record lists a doubt.", "r²SCAN+rVV10": 51.3, "PBEsol": 56.3, "LDA": 47.2}, {"member": "1 interstitial H", "r²SCAN+rVV10": 53.0, "PBEsol": 57.7, "LDA": 48.7}], "agreement": {"margin": 1.5, "all methods": {"on_each_member's_sign": {"agree": 3, "disagree": 0}, "on_each_pair's_order": {"agree": 0, "disagree": 0, "too_close_to_tell": 3}}, "PBEsol against r²SCAN+rVV10": {"on_each_member's_sign": {"agree": 3, "disagree": 0}, "on_each_pair's_order": {"agree": 1, "disagree": 0, "too_close_to_tell": 2}, "mean_difference": 4.93, "mean_absolute_difference_as_percent_of_the_mean_size": 9.4, "mean_absolute_difference_in_changes_between_members_as_percent_of_their_mean_size": 17.4}, "LDA against r²SCAN+rVV10": {"on_each_member's_sign": {"agree": 3, "disagree": 0}, "on_each_pair's_order": {"agree": 0, "disagree": 0, "too_close_to_tell": 3}, "mean_difference": -4.53, "mean_absolute_difference_as_percent_of_the_mean_size": 8.6, "mean_absolute_difference_in_changes_between_members_as_percent_of_their_mean_size": 47.8}}}, {"quantity": "the gap, in eV", "methods_and_checks": ["DFT in VASP at 0 K, in small ordered cells, from structures that the learned potential PET-MAD proposed. Each functional has its own relaxations, but for the hybrids and any G₀W₀, which are on the r²SCAN+rVV10 structures. Of the checks against measurements that bear on such cells, HSE06 passed 1 and missed none, as the members' records say. A doped cell is one arrangement in one shape of cell, either of which can decide the sign of a change."], "members": [{"member": "1 F for O", "note": "Its own record lists a doubt.", "r²SCAN+rVV10": 2.59, "PBEsol": 2.2, "LDA": 2.16, "HSE06": 3.75, "dielectric-dependent hybrid": 3.66}, {"member": "1 Ta for Ti", "note": "Its own record lists a doubt.", "r²SCAN+rVV10": 2.61, "PBEsol": 2.21, "LDA": 2.18, "HSE06": 3.76, "dielectric-dependent hybrid": 3.67}, {"member": "1 interstitial H", "r²SCAN+rVV10": 2.54, "PBEsol": 2.16, "LDA": 2.13, "HSE06": 3.68, "dielectric-dependent hybrid": 3.57}], "agreement": {"margin": 0.02, "all methods": {"on_each_member's_sign": {"agree": 3, "disagree": 0}, "on_each_pair's_order": {"agree": 2, "disagree": 0, "too_close_to_tell": 1}}, "PBEsol against r²SCAN+rVV10": {"on_each_member's_sign": {"agree": 3, "disagree": 0}, "on_each_pair's_order": {"agree": 2, "disagree": 0, "too_close_to_tell": 1}, "mean_difference": -0.39, "mean_absolute_difference_as_percent_of_the_mean_size": 15.1, "mean_absolute_difference_in_changes_between_members_as_percent_of_their_mean_size": 28.6}, "LDA against r²SCAN+rVV10": {"on_each_member's_sign": {"agree": 3, "disagree": 0}, "on_each_pair's_order": {"agree": 2, "disagree": 0, "too_close_to_tell": 1}, "mean_difference": -0.423, "mean_absolute_difference_as_percent_of_the_mean_size": 16.4, "mean_absolute_difference_in_changes_between_members_as_percent_of_their_mean_size": 28.6}, "HSE06 against r²SCAN+rVV10": {"on_each_member's_sign": {"agree": 3, "disagree": 0}, "on_each_pair's_order": {"agree": 2, "disagree": 0, "too_close_to_tell": 1}, "mean_difference": 1.15, "mean_absolute_difference_as_percent_of_the_mean_size": 44.6, "mean_absolute_difference_in_changes_between_members_as_percent_of_their_mean_size": 28.6}, "dielectric-dependent hybrid against r²SCAN+rVV10": {"on_each_member's_sign": {"agree": 3, "disagree": 0}, "on_each_pair's_order": {"agree": 2, "disagree": 0, "too_close_to_tell": 1}, "mean_difference": 1.05, "mean_absolute_difference_as_percent_of_the_mean_size": 40.8, "mean_absolute_difference_in_changes_between_members_as_percent_of_their_mean_size": 57.1}}}]}